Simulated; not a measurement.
{"formula": "ScZr2Sn2", "space_group": "P4/mbm", "property": "plasma frequency and Fermi velocity", "method": {"name": "r²SCAN", "program": "The DFT code and BoltzTraP2 26.3.1", "known_error": "In our tests on 28 metals, its plasma frequencies missed the measured ones by 13% in the median and were mostly too high, most of all in the magnets Fe and FeSn, at 1.7 and 2.6 times the measured."}, "notes": ["BoltzTraP2 interpolated the bands from 369 irreducible k-points. The sums over the Fermi surface are at 300 K, without spin–orbit coupling. The plasma frequency is Drude's, unscreened. All electrons are taken to have one mean free path λ, which isn't calculated. Correlations that make electrons heavier are left out.", "These are the figures of the magnetic order that is given, and can change much with that order."], "caution": "The crystal's structure or ground state is in some doubt; see the notes after the results.", "structure": {"cell": {"a": 7.647, "c": 3.955}, "sites": [["Sc", "2a", 0, 0, 0], ["Zr", "4h", 0.1625, 0.6625, 0.5], ["Sn", "4g", 0.3615, 0.8615, 0]], "relaxed_in": "r²SCAN", "starting_structure": "a calculated one from the Alexandria database"}, "values": {"plasma_frequency_eV": 2.05, "rms_fermi_velocity_1e5_m_per_s": 2.61, "resistivity_times_mean_free_path_1e-16_ohm_m2": 32.2, "lowest_plasma_frequency_eV": 1.69, "highest_plasma_frequency_eV": 2.63, "resistivity_times_mean_free_path_along_best_axis_1e-16_ohm_m2": 18.6, "resistivity_times_mean_free_path_along_worst_axis_1e-16_ohm_m2": 50.7}, "ground_state": {"method": "r²SCAN", "program": "dft", "energy_above_hull_meV_per_atom": 92, "magnetic_order": "antiferromagnetic", "kind_of_order_is_decided_in_this_method": false}, "notes_on_the_results": {"notes": ["The plasma frequency is 1.69 eV in the ab plane and 2.63 along c, with a root mean square of 2.05. On their own k-mesh, these sums have 0.55 states per eV and atom at the Fermi level.", "The resistivity times λ is 50.7 × 10⁻¹⁶ Ω m² in the ab plane and 18.6 along c, with a harmonic mean of 32.2.", "The remaining notes are on the crystal's structure and ground state.", "The magnetic order is undecided, since the lowest states are too close to rank with confidence. DFT often gives a metal weak moments that the real one lacks, so this one's may not be real."]}, "run_times": {"this_property": ["r²SCAN single point with band energies, 5 runs (10 atoms, 400 k-points, spin-polarised): from 23 s (bands at 369 k-points) to 57 s (bands at 160 k-points) on 16 vCPUs, summing to 3.3 min.", "BoltzTraP2, band interpolation and Boltzmann transport, 3 runs (10 atoms, 14 bands): from 3 s (60 irreducible k-points) to 5 s (369 irreducible k-points) on 4 vCPUs (Intel Xeon), summing to 12 s.", "Together these used 53 vCPU-minutes."]}}